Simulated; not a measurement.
{"reaction": "VH4 + H2O → VH3(OH) + H2", "what": "Exchange of H in vanadium tetrahydride with H2O, in the gas", "ligands": {"OH": "hydroxo"}, "about": "Each species is calculated as one uncharged molecule in vacuum, in its lowest form found, whatever its form in a real solid, liquid or vapour. Molecules are chosen to fill series, and some have never been made.", "series": ["Exchange of H in MH4 with H2O, in the gas", "Exchange of X in VX4 with H2O, in the gas"], "method": {"program": "The DFT code, in Gaussian basis sets, with all electrons and scalar relativity (X2C).", "structures": "Shapes, conformers and spins were searched with the learned potential OrbMol-v2. The lowest few of each spin were then relaxed in PBE0-D3(BJ), which also gave the harmonic vibrations. That used x2c-TZVPPall on C and H, and the energies' basis on other atoms.", "energies": "Single points on those structures, each with a search for lower electronic states, in x2c-TZVPPall (quadruple zeta from K on) with added diffuse functions, and with no counterpoise correction. Open shells are unrestricted, and so is a singlet where that lowers it. Each species has the spin that is lowest in ωB97M-V, which is the main method. ωB97M(2) is a double hybrid. Its second-order term can fail badly for a partly filled d shell, above all in the first row.", "CCSD(T)": "On restricted Hartree–Fock orbitals, in x2c-TZVPPall, plus MP2's change on going to x2c-QZVPPall with added diffuse functions. Hf to Hg instead have cc-pwCVTZ-PP and cc-pwCVQZ-PP, with core potentials. The valence is correlated, with any shells just under it, and the rest is frozen. It isn't extrapolated to a complete basis.", "thermal_terms": "An ideal gas at 1 bar, of rigid rotors with PBE0-D3(BJ)'s unscaled harmonic vibrations. The entropy of modes under about 100 cm⁻¹ is damped by Grimme's formula. Only one conformer counts, so entropies and free energies of floppy molecules are rough. All the methods share these terms, and the spin–orbit shift.", "charges_and_bond_orders": "Intrinsic charges and spin populations come from the DFT code's own form of intrinsic atomic orbitals, and bond orders are Wiberg–Mayer indices in similar orbitals.", "spin_orbit_coupling": "Only degenerate radicals' first-order lowering is counted, from their PBE0 orbitals, or for a free atom from the DFT code's built-in PBE atom."}, "check_against_measurements": "This reaction counts as unchecked, as the check had too few cases like it. On 30 measured exchange enthalpies (nearly all the mean, per ligand, of replacing all of a centre's halides, methyls or hydrides with HF or water), ωB97M-V is off by a mean of 5 kJ/mol (11%), and passes the marks that were set beforehand.", "check_of_the_search": "Of 139 random reactions that were searched again, with 2.5 times the effort and other random starts, 0 of 263 species and 2 of 32 saddles came out over 4 kJ/mol lower. The largest fall in a barrier was 41 kJ/mol (13%). The reaction enthalpies moved by a mean of 0.1 kJ/mol (0.04%). That leaves out 1 whose repeat hadn't ended.", "doubts": ["Some of these results are doubtful; see the notes after them."], "products_less_reactants": {"enthalpy_at_298_K_kJ_per_mol": {"ωB97M-V": -173.2, "PBE0-D3(BJ)": -175.0, "r²SCAN-D4": -192.6, "ωB97M(2)": -188.0, "CCSD(T)": -183.2}, "agreement": "The 5 values agree on its sign. They span 19 kJ/mol, or 11% of ωB97M-V's.", "its_parts_kJ_per_mol": {"ωB97M-V electronic energy": -165.9, "spin–orbit shift": 0.0, "PBE0-D3(BJ) zero-point energy": -7.8, "heating to 298 K": 0.4}, "PBE0-D3(BJ)_entropy_at_298_K_J_per_mol_K": -11, "ωB97M-V_Gibbs_energy_at_1_bar_kJ_per_mol": {"298 K": -170, "500 K": -169, "700 K": -168}, "D3(BJ)_dispersion's_part_of_PBE0's_value_kJ_per_mol": -1.4}, "barrier": {"path": "One step, in the reactant's spin, in which one molecule of the co-reactant binds to the centre, and passes a hydrogen to the leaving ligand's donor atom. No other mechanism was searched, and one may be faster. Any complex of the two reactants isn't calculated here. Where a Lewis acid meets a base such as NH3 or H2O, the barrier from their complex can be higher by 100 kJ/mol or more.", "no_result": "The learned potential OrbMol-v2 found a saddle point, but neither PBE0-D3(BJ) nor ωB97M-V gave one from it that joins these reactants and products. That doesn't show that there is none."}, "species": [{"species": "VH4", "name": "vanadium tetrahydride", "formula": "H4V", "spin": "doublet", "⟨S²⟩_in_ωB97M-V": 0.78, "starts_relaxed": {"by the learned potential": 16, "by DFT, until clearly higher": 6}, "in_PBE0-D3(BJ)": {"bonds_to_the_centre": [{"ligand": "H", "count": 4, "distances_Å": {"V–H": 1.635}, "bond_order": 0.91, "relaxed_force_constant_N_per_m": 189, "ligand's_intrinsic_charge_e": -0.27}], "angles_degrees": {"H–V–H": [103, 113]}, "centre's_charge_e": {"intrinsic": 1.09, "Bader": 1.66}, "centre's_intrinsic_spin_population": 1.32, "dipole_moment_D": 0.0, "highest_filled_level_eV": -8.0, "orbital_gap_eV": 4.41, "zero_point_energy_kJ_per_mol": 57.8, "entropy_at_298_K_J_per_mol_K": 241, "strongest_harmonic_infrared_bands_[cm⁻¹,km/mol]": [[207, 108], [482, 330], [1807, 640], [1825, 358]], "atoms_Å": "V 0.000 0.000 0.000; H 0.727 -1.411 -0.391; H 1.052 1.246 0.106; H -0.686 -0.030 1.484; H -1.093 0.195 -1.200"}}, {"species": "H2O", "name": "water", "formula": "H2O", "smiles": "O", "spin": "singlet"}, {"species": "VH3(OH)", "name": "trihydrido(hydroxo)vanadium", "formula": "H4OV", "spin": "doublet", "⟨S²⟩_in_ωB97M-V": 0.767, "starts_relaxed": {"by the learned potential": 24, "by DFT, until clearly higher": 5}, "in_PBE0-D3(BJ)": {"bonds_to_the_centre": [{"ligand": "H", "count": 2, "distances_Å": {"V–H": 1.639}, "bond_order": 0.85, "relaxed_force_constant_N_per_m": 181, "ligand's_intrinsic_charge_e": -0.31}, {"ligand": "H", "count": 1, "distances_Å": {"V–H": 1.617}, "bond_order": 0.9, "relaxed_force_constant_N_per_m": 194, "ligand's_intrinsic_charge_e": -0.24}, {"ligand": "OH", "count": 1, "distances_Å": {"V–O": 1.729}, "bond_order": 1.11, "relaxed_force_constant_N_per_m": 448, "ligand's_intrinsic_charge_e": -0.32}], "angles_degrees": {"H–V–H": [99, 108, 113], "H–V–O": [100, 116, 117]}, "centre's_charge_e": {"intrinsic": 1.16, "Bader": 1.76}, "centre's_intrinsic_spin_population": 1.22, "dipole_moment_D": 1.73, "highest_filled_level_eV": -7.61, "orbital_gap_eV": 4.59, "zero_point_energy_kJ_per_mol": 80.3, "entropy_at_298_K_J_per_mol_K": 289, "strongest_harmonic_infrared_bands_[cm⁻¹,km/mol]": [[235, 142], [838, 247], [1804, 315], [1814, 290], [3874, 184]], "atoms_Å": "V 0.000 0.000 0.000; H -0.518 -1.312 -0.835; H -0.210 1.414 -0.812; H -1.066 -0.044 1.215; O 1.471 -0.158 0.896; H 1.804 -0.948 1.330"}}, {"species": "H2", "name": "hydrogen", "formula": "H2", "smiles": "[H][H]", "spin": "singlet"}], "notes_on_the_results": {"doubts": ["CCSD(T) is unsure for VH4, whose T1 diagnostic is 0.046."]}, "run_times": ["search over shapes, conformers and spins, with the learned potential OrbMol-v2, 4 runs (2 to 6 atoms): 10 to 31 s each on 4 vCPUs (AMD EPYC).", "PBE0-D3(BJ) relaxations and vibrations, in the DFT code, 4 runs (2 to 6 atoms): 3 to 305 s each on 4 vCPUs (AMD EPYC).", "single points in four functionals, with PBE0's charges and bond orders, in the DFT code, 4 runs (2 to 6 atoms): 10 to 63 s each on 4 vCPUs (AMD EPYC).", "CCSD(T) in a triple-zeta basis, and MP2 in a quadruple-zeta one, in the DFT code, 3 runs (2 to 5 atoms): 3 to 35 s each on 4 vCPUs (AMD EPYC).", "CCSD(T) in a triple-zeta basis, and MP2 in a quadruple-zeta one, in the DFT code (6 atoms): 75 s on 8 vCPUs (AMD EPYC).", "search for the saddle point, with the learned potential OrbMol-v2 (8 atoms): 126 s on 4 vCPUs (AMD EPYC).", "PBE0-D3(BJ) saddle search and vibrations, in the DFT code (8 atoms): 246 s on 4 vCPUs (AMD EPYC).", "ωB97M-V saddle search, relaxations and vibrations, in the DFT code (8 atoms): 778 s on 4 vCPUs (AMD EPYC)."]}